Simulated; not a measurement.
{"formula": "Sr2Au3Ga", "space_group": "Fmmm", "property": "optical response and colour of a metal", "method": {"name": "r²SCAN", "program": "dft", "known_error": "In our tests on 21 metals, its reflectance near 633 nm missed the measured one by 4 percentage points in the median, but by 19 to 28 in copper, TiN and AuAl₂, and in an earlier test by 38 in VN."}, "notes": ["The spectrum is that of independent particles, without local fields or spin–orbit coupling. The free electrons' damping isn't calculated, but taken as 0.1 eV. The transitions between bands are smeared by 0.1 eV, and their lifetimes, which would smooth peaks and dips, are left out.", "A reflectance is a flat surface's at normal incidence, and the colour is that of its mirror reflection in daylight. They and ε are means over polarisations. The film is free-standing and has that mean ε, and the sunlight is AM1.5G. The sphere is far smaller than the wavelength, and a value for a range is a mean over photon energy.", "r²SCAN puts the filled d bands of Au too high, so any transitions from them begin too low, in a true metal by some tenths of an eV.", "The lowest plasmon is taken as the first energy at which ε₁ rises through zero with an ε₂ under 2, or under 5 if that zero is sharp. The strongest peak of energy loss can lie far higher. Over 8 eV ε₁ often grazes zero, so the plasmon can be many eV wide, and another zero could have counted. Its energy hasn't been tested against measurement."], "values": {"unscreened_plasma_energy_of_free_electrons_eV": 4.29, "least_unscreened_plasma_energy_over_polarisations_eV": 3.49, "polarisation_of_plasmon_and_onset": "along c", "lowest_plasmon_eV": 8.03, "interband_onset_eV": null, "reflectance_percent": {"450 nm": 56, "550 nm": 55, "633 nm": 56, "650 nm": 56}, "permittivity_at_633_nm": {"ε1": -9.1, "ε2": 14}, "interband_ε2": {"0.5 eV": 58, "0.75 eV": 27, "1 eV": 19, "1.25 eV": 12, "1.5 eV": 13, "2 eV": 13, "3 eV": 3.8, "5 eV": 5.5}, "plasmonic_quality_−ε1/ε2_at_633_nm": 0.64, "colour_CIELAB": {"L*": 79, "a*": -1, "b*": 0, "C*": 1}, "sunlight_absorbed_by_an_opaque_piece_percent": 37, "daylight_through_a_10_nm_film_percent": 39, "width_of_hyperbolic_range_eV": 0.0, "absorption_of_a_small_sphere_in_water_um2_per_um3": {"400 to 700 nm": 29, "700 to 1350 nm": 10}, "mean_interband_ε2_from_800_to_2500_nm": 22}, "structure": {"cell": {"a": 8.229, "b": 9.273, "c": 15.981}, "sites": [["Sr", "8f", 0.25, 0.25, 0.25], ["Sr", "8g", 0.2412, 0, 0], ["Au", "8i", 0, 0, 0.1733], ["Au", "16m", 0, 0.2374, 0.4132], ["Ga", "8i", 0, 0, 0.333]], "relaxed_in": "r²SCAN", "starting_structure": "a calculated one from the Alexandria database"}, "ground_state": {"method": "r²SCAN", "program": "dft", "energy_above_hull_meV_per_atom": 16, "magnetic_order": "none"}, "notes_on_the_results": {"notes": ["The free electrons' plasma energy is 4.29 eV (3.5 along a, 4.4 along b and 4.8 along c). The plasmon is given for light polarised along c, where the crystal conducts best. That polarisation's ε₁ first rises through zero at 3.91 eV, but with an ε₂ of 3.3 that is too damped to count as a plasmon. With such a loss a zero counts only if its width is under a fifth of its energy, and this one's width is 1.81 eV. The lowest zero that is sharp, or has little loss, is the plasmon at 8.03 eV.", "Up to 8 eV, the mean ε₂ of the transitions between bands has local peaks of 16 at 1.7 eV and 5.4 at 4.8 eV. For light polarised along c, the ε₂ of the transitions between bands is already over 1 at 0.3 eV, the lowest energy that is looked at, so no onset is given. A clear window, in which it stays under 1 just above the plasmon, is looked for only where the plasmon lies under 5 eV.", "At 633 nm, by axis, ε is −0.50 + 3.5i along a, −13 + 21i along b and −14 + 18i along c. Depending on the polarisation, it reflects 30% along a, 68% along b and 70% along c, a contrast of 40 points.", "Between 0.5 and 5 eV, a small sphere of it in water absorbs with its most prominent peak at 3.16 eV, where its cross-section for each volume is 94 μm² per μm³ and ε is −3.2 + 2.5i for the polarisation that absorbs most. The sphere's plasmon needs ε₁ near −3.5 and a small ε₂.", "From 2.03 eV to 3.91 eV, ε₁ is negative for one polarisation and positive for another, and that is the widest of several such stretches. But to count as hyperbolic it has to be larger in size than ε₂ in both, and no such range is 0.05 eV wide. Within that stretch it comes nearest at 2.68 eV, where ε is 3.4 + 4.4i along a, −7.8 + 4.4i along b and −8.1 + 4.5i along c.", "The remaining notes are on the crystal's structure and ground state.", "Another structure of this formula, one from Alexandria in space group Pmm2, lies 11 meV per atom below the crystal."]}, "run_times": {"this_property": ["r²SCAN single point with independent-particle optics (12 atoms, 192 k-points, 48-point k-mesh for the optics, 197 bands, k·p interpolation between the k-points): 4.6 min on 4 vCPUs (Intel Xeon)."]}}